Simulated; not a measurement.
{"formula": "Sn3GeTe4", "space_group": "R3m", "property": "surface energy and band edges", "of": {"face": "(2 1 -3 1)", "terminations": ["Sn (out of SnGeTe), with Te at 0.12 Å, half a plane of Sn2Te2 at 1.42 Å and SnGeTe at 2.78 Å beneath it as cut", "half a plane of Sn2Te2, with GeTe (out of SnGeTe) at 1.40 Å and Sn2Te2 at 2.78 Å beneath it as cut"]}, "method": {"name": "r²SCAN+rVV10 on a slab", "program": "dft"}, "notes": ["The cut isn't flat, but goes round some atoms.", "The cut breaks 10.1 Sn–Te (3.07 to 3.26 Å) bonds per nm², for the two new faces together.", "The slab's two sides differ, so its energy and stress are their means, and any pair of numbers is in the order of the terminations.", "The slab is bare and stoichiometric. A learned potential (PET-OMat) chose its cut.", "The values leave out spin–orbit coupling.", "The remaining notes are on the crystal's structure and ground state.", "The ground state's two gaps alone don't show whether spin–orbit coupling has inverted the bands.", "With spin–orbit coupling a gap in r²SCAN+rVV10 is usually too narrow, unless the bands are inverted, so it needn't be nearer the real one than the gap without."], "caution": "Some of these results are doubtful; see the notes after them.", "structure": {"cell": {"a": 8.819, "c": 11.111}, "sites": [["Sn", "9b", 0.1669, 0.8331, 0], ["Ge", "3a", 0, 0, 0.6442], ["Te", "3a", 0, 0, 0.1822], ["Te", "9b", 0.1613, 0.8387, 0.518]], "relaxed_in": "r²SCAN+rVV10", "starting_structure": "an ordered model of a disordered alloy, made by putting other elements into a structure from the Materials Project or the Crystallography Open Database and relaxing it with the learned potential PET-OMat", "slab": {"atoms": 48, "thickness_A": 16.8, "surface_cell": {"a": 6.3, "b": 14.19, "gamma": 88.5}}}, "values": {"mean_surface_energy_J_per_m2": null, "ionisation_energy_eV": null, "electron_affinity_eV": null}, "ground_state": {"method": "r²SCAN+rVV10", "program": "dft", "energy_above_hull_meV_per_atom": 19, "magnetic_order": "none"}, "notes_on_the_results": {"notes": ["As cut, the slab seems to have an electric field inside, from a polar cut or from charge that passes between its sides, and it wasn't relaxed. Another termination of this face needn't have one. Such a field tilts a slab's levels, and makes its energy depend on its thickness. So its figures are unreliable, and none is given as a value.", "The remaining notes are on the crystal's structure and ground state.", "In r²SCAN+rVV10, a gap as narrow as this crystal's is often half the real one, or less."], "on_the_method": {"known_error": "None applies, since it gives no value."}}, "run_times": {"this_property": ["The learned potential PET-OMat, first guess at the structure, which DFT may not use (8 atoms): 11 s on 4 vCPUs (Intel Xeon).", "The learned potential PET-OMat, screening and relaxations of candidate slabs, 5 runs (at most 128 atoms): from 35 s (1 face) to 2.5 min (12 faces) on 16 vCPUs, summing to 5.9 min.", "r²SCAN+rVV10 single point, 20 runs: from 24 s (8 atoms, 891 k-points) to 3.1 min (48 atoms, 36 k-points, cell with vacuum) on 16 vCPUs (AMD EPYC), summing to 23 min.", "r²SCAN+rVV10 single point, 7 runs: from 19 s (8 atoms, 130 k-points) to 41 s (24 atoms, 6 k-points, cell with vacuum) on 4 vCPUs, summing to 3.6 min.", "r²SCAN+rVV10 relaxation in a fixed cell, 4 runs (12 k-points, cell with vacuum): from 47 s (24 atoms, 5 steps) to 97 s (40 atoms, 8 steps) on 16 vCPUs (AMD EPYC), summing to 4.5 min.", "r²SCAN+rVV10 single point with band energies, 2 runs (40 atoms, 20 k-points, bands at 20 k-points, cell with vacuum): 1.9 to 2.0 min each on 16 vCPUs (AMD EPYC).", "r²SCAN+rVV10 single point with band energies, 2 runs (8 atoms, bands at 1 k-point): 7 s (54 k-points) and 7 s (108 k-points) on 4 vCPUs (AMD EPYC).", "HSE06 single point with band energies, 3 runs (8 atoms, 54 k-points): from 27 s (bands at 3 k-points) to 33 s (bands at 2 k-points) on 16 vCPUs (AMD EPYC), summing to 87 s.", "HSE06 single point, 2 runs (24 atoms, 6 k-points, cell with vacuum): 8.9 to 9.1 min each on 16 vCPUs (AMD EPYC).", "Together these used 15 vCPU-hours.", "These runs were for 10 cuts of its faces together."]}}